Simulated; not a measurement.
{"material": "amorphous SiO₂/largely crystalline HfO₂ with an oxide layer of 50% Be and 50% Ga", "family": "dipole layers between amorphous silica and largely crystalline hafnia", "design": {"dopant": "Be", "codopant": "Ga", "share": 50}, "added_cations_1e14_per_cm2": {"Be": 3.63, "Ga": 3.63}, "method": "Learned potentials made this structure. NEP89 quenched the two films, and PET-MAD relaxed them, and then, with every mass set to 25 u, melted the middle of the stack at 5000 K, held it at 3200 K for 4.5 ps, cooled it to 1400 K in 9 ps and then to 100 K, and relaxed it. r²SCAN at 500 eV (PAW, Γ point, dipole correction) then relaxed it for up to 12 steps, towards 0.12 eV/Å. Atoms tagged 0 stayed where the potentials put them, and those tagged 2 moved as one body. The undoped stacks' and crystalline oxides' values were calculated beforehand in the DFT code, with the same PAW files. A threshold shift is the vacuum step of a blank, which is the same stack with a layer of HfO₂, less this stack's.", "check_against_measurements": "This method missed its check: for six elements, differences between mean shifts were 0.32 V off, where 0.25 was allowed and predicting no change gives 0.44. That supports a large change's direction, and not its size. The other quantities are unchecked. No measured shift was compared for Be. No measured shift was compared for Ga.", "limits": "There is no silicon channel, gate metal or fixed charge, and the layer was put at the interface by hand. The potentials have no explicit long-range electrostatics. PET-MAD's energies favour large dipoles more than r²SCAN's do, so it probably exaggerates differences between layers. The slab's free faces can set its gap. The melt's height is fixed by an assumed volume for each oxide, which the added thickness mostly repeats.", "note": "This is one small glass. Its step scatters from glass to glass by 0.6 to 1.2 V, depending on the layer, so only the mean of many is a prediction. A state's shares are as the DFT code divides it among the atoms, and another division would give other shares.", "zero_of_the_shifts": "The blank only adds HfO₂ to HfO₂, which should shift nothing, yet its vacuum step lies 0.26 ± 0.05 V from that of the stack with no layer, for an unknown cause. So the zero of these shifts is unsure by about that much, and those from the blank were mostly more negative than the measured ones.", "threshold_shift_of_all_cells_V": {"mean": 0.03, "standard_error": 0.076, "cells": 126, "mean_from_the_stack_with_no_layer": 0.293}, "r2SCAN": {"vacuum_step_hafnia_less_silica_eV": 0.093, "slab_gap_eV": 3.598, "highest_filled_state_shares": {"O": 0.94, "Si": 0.0, "Hf": 0.05, "Ga": 0.0, "Be": 0.0}, "lowest_empty_state_shares": {"O": 0.58, "Si": 0.23, "Hf": 0.0, "Ga": 0.18, "Be": 0.01}, "threshold_shift_V": -0.867, "largest_force_left_eV_per_angstrom": 0.085, "dopants": {"Be": {"effective_coordination_number": 3.2, "oxygen_bond_angstrom": 1.595, "share_of_its_oxygens_on_Si": 0.69, "share_of_its_oxygens_on_Hf": 0.23}, "Ga": {"effective_coordination_number": 3.56, "oxygen_bond_angstrom": 1.837, "share_of_its_oxygens_on_Si": 0.69, "share_of_its_oxygens_on_Hf": 0.23}}, "Si_O_Si_bridges": 38, "oxygens_on_one_Si": 19, "O_O_bonds": 0}, "structure_from_the_learned_potentials": {"cell_angstrom": [10.5, 10.5, 28.0], "elements": "O O O O O O Si O O O O Si O Si O O O O O O Si Si O O O Si O O Si Si O O Si O O O Si Si O O O Si O Si O Si O O O O O Si Si Si O O Si Si O Si O Si O Si O O O Si O O O Si O O O Hf O O O Hf Hf Hf O O O Hf Hf O O O O O O O O O O O Hf O O Hf O Hf O Hf O O Hf Hf O O Hf O O Hf Hf Hf O O O O O Hf Hf Hf O O O O O O Hf O O O Hf Hf O O Hf Hf O O O O O O Ga Be Be Be O O Be Ga O Ga Ga O O O", "tags": "100011010110110101000100011010111101001101001011100110001101101100100010121122221211212212122221111112212112212121122112222121111212211211122212111111111111111111", "positions_angstrom": [[10.309, 2.98, 11.638], [0.661, 9.747, 8.112], [6.392, 0.08, 5.847], [7.056, 6.276, 7.737], [0.842, 0.605, 12.763], [6.676, 4.281, 9.562], [3.548, 4.322, 8.359], [1.683, 3.788, 13.462], [1.014, 5.761, 5.489], [1.358, 9.573, 10.63], [5.463, 7.4, 9.908], [2.032, 4.522, 5.788], [2.904, 7.375, 10.808], [6.494, 8.666, 9.722], [0.21, 8.219, 5.994], [8.973, 2.316, 9.464], [8.786, 9.761, 6.837], [3.739, 5.376, 9.53], [6.623, 9.384, 8.261], [3.448, 2.837, 9.006], [7.683, 5.137, 8.668], [4.515, 9.742, 14.72], [4.848, 4.446, 7.389], [6.923, 8.059, 5.911], [3.56, 4.6, 5.136], [10.448, 5.748, 9.356], [4.724, 5.767, 11.963], [0.083, 6.417, 7.9], [1.479, 0.015, 9.291], [8.781, 2.547, 7.861], [8.086, 8.168, 9.805], [8.127, 4.343, 15.811], [1.886, 10.041, 12.183], [5.74, 9.695, 13.54], [0.452, 0.403, 5.734], [3.117, 4.505, 15.687], [10.4, 6.648, 6.29], [6.131, 1.59, 6.414], [0.44, 4.242, 9.505], [9.96, 2.353, 14.063], [1.228, 3.154, 5.339], [1.886, 4.824, 14.643], [7.602, 1.926, 6.973], [0.953, 1.858, 6.3], [0.11, 6.987, 10.546], [5.069, 4.354, 5.782], [8.798, 5.785, 9.807], [5.088, 3.88, 13.971], [5.975, 6.427, 14.23], [2.431, 1.623, 6.909], [10.278, 2.245, 7.354], [10.448, 2.725, 10.116], [10.182, 0.693, 13.954], [3.51, 1.493, 8.102], [5.62, 2.829, 5.462], [5.017, 1.381, 7.568], [8.915, 7.303, 10.844], [5.698, 5.218, 13.222], [8.871, 6.285, 5.804], [4.229, 6.513, 10.607], [0.94, 1.494, 9.691], [7.275, 6.494, 6.145], [8.562, 7.674, 12.32], [1.762, 7.919, 14.318], [2.263, 4.556, 7.4], [8.531, 4.134, 7.729], [6.248, 9.71, 10.88], [10.399, 9.663, 6.666], [6.222, 5.468, 5.39], [3.064, 0.186, 8.911], [1.438, 8.505, 12.724], [7.186, 9.444, 6.726], [2.132, 6.349, 14.115], [4.064, 10.27, 22.852], [5.08, 9.32, 16.184], [9.148, 8.278, 18.734], [9.3, 2.623, 20.85], [7.56, 7.83, 22.806], [7.566, 10.272, 22.854], [5.811, 3.871, 22.434], [5.775, 2.751, 18.672], [7.563, 1.212, 21.329], [7.406, 9.221, 18.784], [5.575, 1.679, 16.97], [4.062, 2.577, 22.801], [0.296, 0.224, 17.248], [4.066, 6.457, 21.328], [9.313, 0.093, 21.04], [7.527, 1.532, 19.21], [4.061, 5.02, 22.86], [2.206, 9.957, 17.333], [2.306, 2.617, 20.849], [0.566, 5.017, 22.864], [9.308, 7.871, 20.849], [5.815, 0.094, 21.037], [7.365, 3.972, 18.761], [5.639, 1.931, 11.438], [9.236, 6.919, 17.077], [2.415, 2.684, 18.759], [7.596, 6.679, 19.202], [9.665, 4.563, 18.105], [5.816, 9.122, 22.426], [5.809, 2.62, 20.846], [3.755, 5.329, 17.67], [7.561, 5.022, 22.864], [9.088, 2.734, 18.778], [2.348, 6.94, 17.255], [0.556, 2.575, 22.805], [9.31, 3.872, 22.439], [5.902, 8.007, 18.665], [5.815, 5.341, 21.044], [4.06, 1.341, 19.184], [7.563, 6.46, 21.334], [4.211, 6.63, 19.144], [0.427, 9.371, 18.959], [2.317, 9.119, 22.427], [0.567, 6.454, 21.332], [4.097, 0.241, 17.323], [0.498, 4.723, 15.584], [2.322, 7.866, 20.842], [7.556, 2.579, 22.807], [4.07, 7.828, 22.8], [9.314, 5.345, 21.052], [2.236, 8.359, 18.725], [4.063, 1.208, 21.327], [0.526, 5.867, 17.398], [0.542, 6.845, 19.184], [4.193, 9.181, 18.72], [0.554, 1.682, 19.07], [0.572, 7.825, 22.799], [5.367, 4.198, 16.973], [2.315, 5.339, 21.042], [9.314, 9.124, 22.432], [3.132, 8.827, 14.523], [1.893, 4.498, 18.106], [0.564, 10.266, 22.857], [7.702, 5.402, 17.404], [4.486, 2.876, 15.564], [2.936, 2.064, 16.937], [2.311, 0.091, 21.038], [0.562, 1.207, 21.331], [2.312, 3.871, 22.434], [9.653, 2.03, 16.939], [5.816, 7.87, 20.842], [3.401, 10.466, 12.112], [7.002, 4.64, 12.392], [4.124, 0.823, 14.953], [0.46, 0.278, 15.276], [5.227, 0.258, 11.942], [0.456, 3.053, 12.984], [6.621, 7.165, 15.382], [1.551, 7.851, 11.155], [0.432, 7.964, 15.214], [4.083, 3.894, 19.09], [9.391, 8.157, 15.867], [7.746, 8.961, 13.537], [8.842, 10.416, 13.526], [6.479, 3.435, 11.177], [9.602, 3.35, 15.601], [6.256, 6.844, 16.931], [7.918, 8.039, 15.08], [9.402, 9.377, 16.951]]}, "structure_after_r2SCAN": {"cell_angstrom": [10.5, 10.5, 28.0], "elements": "O O O O O O Si O O O O Si O Si O O O O O O Si Si O O O Si O O Si Si O O Si O O O Si Si O O O Si O Si O Si O O O O O Si Si Si O O Si Si O Si O Si O Si O O O Si O O O Si O O O Hf O O O Hf Hf Hf O O O Hf Hf O O O O O O O O O O O Hf O O Hf O Hf O Hf O O Hf Hf O O Hf O O Hf Hf Hf O O O O O Hf Hf Hf O O O O O O Hf O O O Hf Hf O O Hf Hf O O O O O O Ga Be Be Be O O Be Ga O Ga Ga O O O", "tags": "100011010110110101000100011010111101001101001011100110001101101100100010121122221211212212122221111112212112212121122112222121111212211211122212111111111111111111", "positions_angstrom": [[10.366, 3.035, 11.607], [0.661, 9.747, 8.112], [6.392, 0.08, 5.847], [7.056, 6.276, 7.737], [0.978, 0.659, 12.644], [6.675, 4.282, 9.549], [3.548, 4.322, 8.359], [1.886, 3.741, 13.318], [1.014, 5.761, 5.489], [1.416, 9.545, 10.602], [5.526, 7.39, 9.88], [2.032, 4.522, 5.788], [2.981, 7.397, 10.795], [6.566, 8.643, 9.707], [0.21, 8.219, 5.994], [8.974, 2.312, 9.462], [8.786, 9.761, 6.837], [3.74, 5.396, 9.505], [6.623, 9.384, 8.261], [3.448, 2.837, 9.006], [7.683, 5.137, 8.668], [4.687, 9.702, 14.644], [4.848, 4.446, 7.389], [6.923, 8.059, 5.911], [3.56, 4.6, 5.136], [10.472, 5.725, 9.342], [4.819, 5.751, 11.903], [0.083, 6.417, 7.9], [1.485, 0.007, 9.285], [8.781, 2.547, 7.861], [8.156, 8.14, 9.737], [8.326, 4.393, 15.647], [2.005, 10.047, 12.128], [5.904, 9.669, 13.467], [0.452, 0.403, 5.734], [3.322, 4.525, 15.513], [10.4, 6.648, 6.29], [6.131, 1.59, 6.414], [0.457, 4.216, 9.44], [10.15, 2.348, 13.995], [1.228, 3.154, 5.339], [2.079, 4.804, 14.481], [7.602, 1.926, 6.973], [0.953, 1.858, 6.3], [0.164, 6.964, 10.512], [5.069, 4.354, 5.782], [8.826, 5.763, 9.798], [5.294, 3.885, 13.841], [6.104, 6.493, 14.116], [2.431, 1.623, 6.909], [10.278, 2.245, 7.354], [10.459, 2.719, 10.096], [10.344, 0.699, 13.869], [3.51, 1.493, 8.102], [5.62, 2.829, 5.462], [5.017, 1.381, 7.568], [8.972, 7.288, 10.802], [5.849, 5.261, 13.137], [8.871, 6.285, 5.804], [4.286, 6.514, 10.58], [0.936, 1.477, 9.675], [7.275, 6.494, 6.145], [8.636, 7.692, 12.266], [1.935, 7.888, 14.247], [2.263, 4.556, 7.4], [8.531, 4.134, 7.729], [6.377, 9.694, 10.862], [10.399, 9.663, 6.666], [6.222, 5.468, 5.39], [3.064, 0.186, 8.911], [1.544, 8.53, 12.694], [7.186, 9.444, 6.726], [2.287, 6.33, 13.94], [4.275, 10.314, 22.684], [5.278, 9.292, 16.094], [9.338, 8.312, 18.589], [9.511, 2.667, 20.683], [7.771, 7.874, 22.639], [7.777, 10.316, 22.687], [6.022, 3.915, 22.267], [5.993, 2.788, 18.516], [7.774, 1.256, 21.162], [7.599, 9.255, 18.632], [5.777, 1.688, 16.817], [4.273, 2.621, 22.634], [0.505, 0.239, 17.118], [4.277, 6.501, 21.161], [9.524, 0.137, 20.873], [7.738, 1.583, 19.035], [4.272, 5.064, 22.692], [2.418, 9.984, 17.181], [2.517, 2.661, 20.682], [0.778, 5.061, 22.697], [9.519, 7.915, 20.681], [6.026, 0.138, 20.87], [7.582, 4.012, 18.6], [5.805, 1.906, 11.427], [9.415, 6.947, 16.937], [2.622, 2.758, 18.603], [7.801, 6.72, 19.037], [9.884, 4.586, 17.902], [6.027, 9.166, 22.259], [6.02, 2.664, 20.679], [3.986, 5.378, 17.502], [7.772, 5.066, 22.696], [9.303, 2.78, 18.626], [2.572, 6.985, 17.068], [0.768, 2.619, 22.637], [9.521, 3.916, 22.271], [6.092, 8.052, 18.518], [6.026, 5.385, 20.877], [4.265, 1.4, 19.019], [7.774, 6.504, 21.167], [4.395, 6.682, 18.979], [0.637, 9.401, 18.807], [2.528, 9.163, 22.26], [0.778, 6.498, 21.164], [4.292, 0.272, 17.209], [0.699, 4.724, 15.422], [2.533, 7.91, 20.675], [7.767, 2.623, 22.64], [4.281, 7.872, 22.632], [9.526, 5.389, 20.884], [2.45, 8.382, 18.571], [4.274, 1.252, 21.159], [0.741, 5.925, 17.211], [0.763, 6.873, 19.002], [4.395, 9.236, 18.608], [0.773, 1.726, 18.902], [0.783, 7.869, 22.631], [5.569, 4.2, 16.806], [2.526, 5.383, 20.874], [9.525, 9.168, 22.264], [3.322, 8.772, 14.43], [2.109, 4.555, 17.922], [0.776, 10.31, 22.69], [7.9, 5.437, 17.252], [4.671, 2.874, 15.44], [3.137, 2.104, 16.784], [2.522, 0.135, 20.871], [0.773, 1.251, 21.164], [2.524, 3.915, 22.267], [9.85, 2.032, 16.791], [6.027, 7.914, 20.675], [3.522, 10.45, 12.014], [7.157, 4.728, 12.28], [4.298, 0.784, 14.834], [0.676, 0.228, 15.135], [5.345, 0.241, 11.906], [0.621, 3.021, 12.903], [6.762, 7.214, 15.282], [1.621, 7.858, 11.135], [0.62, 7.894, 15.169], [4.294, 3.951, 18.922], [9.553, 8.164, 15.771], [7.872, 9.001, 13.47], [8.997, 10.436, 13.436], [6.58, 3.44, 11.182], [9.793, 3.384, 15.497], [6.407, 6.843, 16.8], [8.07, 8.069, 15.002], [9.592, 9.411, 16.812]]}, "run_times": ["melt and quench of 2 cells with the learned potential PET-MAD, 64 runs (162 atoms): 2,162 to 5,181 s each on 4 vCPUs (AMD EPYC, Intel Xeon).", "r²SCAN relaxation, 127 runs (162 atoms): 99 to 544 s each on 16 vCPUs (AMD EPYC, Intel Xeon).", "HSE06 single point, 4 runs (162 atoms): 390 to 727 s each on 16 vCPUs (AMD EPYC, Intel Xeon)."]}